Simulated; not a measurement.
{"material": "amorphous SiO₂/largely crystalline HfO₂ with an oxide layer of 75% W and 25% Sr", "family": "dipole layers between amorphous silica and largely crystalline hafnia", "design": {"dopant": "W", "codopant": "Sr", "share": 25}, "added_cations_1e14_per_cm2": {"Sr": 1.81, "W": 5.44}, "method": "Learned potentials made this structure. NEP89 quenched the two films, and PET-MAD relaxed them, and then, with every mass set to 25 u, melted the middle of the stack at 5000 K, held it at 3200 K for 4.5 ps, cooled it to 1400 K in 9 ps and then to 100 K, and relaxed it. r²SCAN at 500 eV (PAW, Γ point, dipole correction) then relaxed it for up to 12 steps, towards 0.12 eV/Å. Atoms tagged 0 stayed where the potentials put them, and those tagged 2 moved as one body. The undoped stacks' and crystalline oxides' values were calculated beforehand in the DFT code, with the same PAW files. A threshold shift is the vacuum step of a blank, which is the same stack with a layer of HfO₂, less this stack's.", "check_against_measurements": "This method missed its check: for six elements, differences between mean shifts were 0.32 V off, where 0.25 was allowed and predicting no change gives 0.44. That supports a large change's direction, and not its size. The other quantities are unchecked. Measured with Sr alone, in other stacks: the most negative of five caps of unknown dose (Kirsch et al., Applied Physics Letters, 2008), whose shifts were 0.25 to 0.6 V in size (Sivasubramani et al., VLSI Symposium 2007). No measured shift was compared for W.", "limits": "There is no silicon channel, gate metal or fixed charge, and the layer was put at the interface by hand. The potentials have no explicit long-range electrostatics. PET-MAD's energies favour large dipoles more than r²SCAN's do, so it probably exaggerates differences between layers. The slab's free faces can set its gap. The melt's height is fixed by an assumed volume for each oxide, which the added thickness mostly repeats.", "note": "This is one small glass. Its step scatters from glass to glass by 0.6 to 1.2 V, depending on the layer, so only the mean of many is a prediction. A state's shares are as the DFT code divides it among the atoms, and another division would give other shares.", "zero_of_the_shifts": "The blank only adds HfO₂ to HfO₂, which should shift nothing, yet its vacuum step lies 0.26 ± 0.05 V from that of the stack with no layer, for an unknown cause. So the zero of these shifts is unsure by about that much, and those from the blank were mostly more negative than the measured ones.", "threshold_shift_of_all_cells_V": {"mean": -0.501, "standard_error": 0.077, "cells": 128, "mean_from_the_stack_with_no_layer": -0.236}, "r2SCAN": {"vacuum_step_hafnia_less_silica_eV": -1.987, "slab_gap_eV": 2.781, "highest_filled_state_shares": {"O": 0.95, "Si": 0.0, "Hf": 0.04, "Sr": 0.01, "W": 0.0}, "lowest_empty_state_shares": {"O": 0.39, "Si": 0.0, "Hf": 0.04, "Sr": 0.0, "W": 0.56}, "threshold_shift_V": 0.369, "largest_force_left_eV_per_angstrom": 0.101, "dopants": {"Sr": {"effective_coordination_number": 5.51, "oxygen_bond_angstrom": 2.536, "share_of_its_oxygens_on_Si": 0.0, "share_of_its_oxygens_on_Hf": 0.82}, "W": {"effective_coordination_number": 4.54, "oxygen_bond_angstrom": 1.832, "share_of_its_oxygens_on_Si": 0.08, "share_of_its_oxygens_on_Hf": 0.56}}, "Si_O_Si_bridges": 46, "oxygens_on_one_Si": 5, "O_O_bonds": 0}, "structure_from_the_learned_potentials": {"cell_angstrom": [10.5, 10.5, 31.0], "elements": "O O O O O O Si Si O Si Si O Si Si O O O Si O O O O O Si O Si O O O O O O Si O O Si Si Si O Si O O O O Si O O O Si O O Si Si Si O Si O O O Si O Si O O O Si O O O Si O O O Hf O Hf O O Hf O O O O O Hf Hf O O O O O O Hf O Hf O O O O Hf O O O O O O Hf Hf Hf Hf O O Hf O O O Hf Hf O O O Hf O O O Hf Hf Hf O Hf O O O Hf Hf O O Hf O O O O O Hf Sr O O O O O O O O O O W O O W W O O W O W Sr O O O W O O", "tags": "0100101101011100000011111000011001011101100101010000111000100011111111112112211222121222121121121111222111121211222221222121222221211211121121111111111111111111111111111111", "positions_angstrom": [[6.141, 8.973, 7.658], [10.289, 3.612, 12.076], [9.391, 1.949, 9.418], [10.166, 5.298, 6.612], [0.927, 7.81, 10.273], [6.963, 2.756, 8.771], [8.335, 3.187, 9.512], [0.277, 9.153, 14.314], [1.742, 6.793, 5.84], [4.458, 8.639, 10.759], [8.683, 5.002, 7.218], [8.883, 0.368, 11.462], [8.721, 3.477, 12.439], [2.938, 10.095, 12.766], [5.403, 3.307, 6.813], [3.148, 7.397, 8.017], [1.824, 9.548, 8.341], [3.17, 6.574, 6.612], [3.683, 3.306, 8.791], [4.172, 9.455, 9.408], [5.877, 9.088, 11.396], [8.431, 2.139, 13.33], [9.367, 6.651, 11.347], [3.708, 3.361, 10.419], [4.513, 7.066, 10.502], [0.199, 6.823, 6.363], [8.494, 9.266, 6.934], [4.538, 7.1, 5.884], [6.724, 8.22, 5.363], [4.424, 2.007, 10.975], [1.747, 3.94, 13.705], [7.877, 6.436, 6.997], [0.592, 8.653, 8.928], [2.229, 3.585, 11.053], [10.077, 9.801, 9.412], [9.038, 0.415, 9.876], [0.378, 7.177, 11.669], [6.49, 8.803, 12.866], [7.638, 0.006, 9.172], [7.963, 6.238, 12.012], [4.462, 0.189, 13.145], [3.407, 5.007, 6.864], [8.854, 4.558, 8.792], [1.26, 5.855, 11.986], [5.357, 8.448, 6.301], [8.166, 4.924, 12.994], [4.016, 9.436, 6.643], [4.415, 2.869, 13.46], [8.147, 7.855, 6.152], [7.968, 3.675, 6.533], [6.979, 1.038, 6.825], [7.304, 10.127, 7.646], [4.024, 1.648, 12.501], [5.39, 5.751, 10.266], [7.323, 10.086, 13.378], [4.506, 4.257, 7.78], [0.11, 7.644, 7.764], [5.345, 5.358, 8.693], [7.464, 7.502, 12.881], [3.329, 9.028, 8.092], [9.567, 7.525, 5.384], [6.842, 2.643, 7.161], [7.921, 3.342, 11.045], [9.909, 10.467, 13.845], [3.172, 8.907, 11.722], [8.628, 0.522, 13.047], [4.633, 4.552, 11.008], [2.046, 9.616, 14.009], [6.885, 5.966, 10.829], [1.269, 4.252, 12.185], [0.403, 8.198, 12.921], [2.449, 1.081, 12.297], [10.356, 3.56, 25.635], [5.311, 7.55, 21.766], [8.732, 6.345, 19.574], [10.354, 10.251, 24.11], [5.105, 9.133, 23.822], [3.441, 8.034, 15.804], [4.955, 4.035, 21.253], [5.104, 6.411, 23.623], [5.105, 3.881, 23.813], [6.852, 3.562, 25.632], [3.273, 5.027, 22.0], [8.604, 9.136, 23.817], [5.14, 0.809, 21.438], [6.854, 5.0, 24.103], [10.357, 6.367, 25.575], [10.352, 1.118, 25.587], [5.176, 6.144, 20.349], [1.603, 9.131, 23.818], [0.697, 8.037, 21.074], [8.682, 5.895, 16.758], [1.604, 7.659, 25.207], [3.312, 10.4, 22.04], [2.559, 10.291, 16.0], [8.605, 3.886, 23.821], [4.33, 0.775, 19.456], [10.337, 2.462, 21.91], [5.286, 9.236, 20.568], [3.351, 2.272, 18.399], [5.112, 1.16, 23.626], [8.604, 6.413, 23.62], [3.351, 8.807, 25.637], [6.702, 4.917, 22.061], [10.369, 5.37, 22.034], [8.601, 8.631, 17.578], [3.178, 3.467, 14.863], [1.604, 2.412, 25.212], [8.461, 5.772, 21.433], [5.104, 7.66, 25.21], [3.232, 7.657, 21.598], [1.194, 5.671, 19.592], [10.356, 4.998, 24.104], [3.355, 6.364, 25.579], [1.609, 6.408, 23.621], [10.353, 8.808, 25.634], [3.354, 10.245, 24.109], [8.603, 4.636, 18.532], [6.854, 6.368, 25.578], [6.855, 8.809, 25.636], [8.605, 1.166, 23.626], [2.209, 9.233, 20.758], [1.606, 3.879, 23.817], [7.251, 0.831, 15.842], [3.356, 3.558, 25.634], [3.355, 4.997, 24.104], [8.604, 7.663, 25.205], [5.106, 2.414, 25.208], [3.357, 1.116, 25.578], [8.396, 2.014, 21.492], [1.6, 1.159, 23.629], [1.108, 0.372, 20.554], [7.268, 7.505, 21.619], [6.855, 10.251, 24.111], [1.672, 1.986, 21.509], [6.3, 2.456, 21.095], [4.013, 5.645, 14.401], [8.605, 2.413, 25.212], [6.939, 0.108, 22.053], [8.543, 3.878, 20.409], [6.859, 1.118, 25.586], [1.894, 2.81, 19.628], [2.156, 0.87, 17.656], [1.619, 6.274, 21.481], [10.456, 1.461, 18.451], [5.466, 7.755, 18.384], [4.488, 10.06, 16.971], [3.058, 8.936, 18.933], [8.848, 0.84, 20.104], [8.055, 2.548, 17.854], [6.661, 7.648, 15.697], [3.76, 2.446, 21.628], [6.592, 10.447, 18.461], [5.219, 8.208, 13.751], [5.144, 5.928, 16.622], [5.034, 5.739, 18.495], [6.63, 4.885, 18.319], [4.479, 3.984, 19.257], [8.383, 7.562, 16.226], [4.78, 9.431, 18.626], [2.636, 3.795, 16.976], [0.722, 9.538, 15.902], [4.738, 7.067, 15.162], [3.251, 5.957, 18.271], [1.48, 5.062, 17.9], [8.196, 9.046, 20.032], [9.509, 8.062, 14.923], [5.175, 2.306, 17.144], [10.466, 3.962, 17.89], [6.736, 1.429, 17.347], [2.795, 1.581, 15.216], [1.011, 6.249, 16.784]]}, "structure_after_r2SCAN": {"cell_angstrom": [10.5, 10.5, 31.0], "elements": "O O O O O O Si Si O Si Si O Si Si O O O Si O O O O O Si O Si O O O O O O Si O O Si Si Si O Si O O O O Si O O O Si O O Si Si Si O Si O O O Si O Si O O O Si O O O Si O O O Hf O Hf O O Hf O O O O O Hf Hf O O O O O O Hf O Hf O O O O Hf O O O O O O Hf Hf Hf Hf O O Hf O O O Hf Hf O O O Hf O O O Hf Hf Hf O Hf O O O Hf Hf O O Hf O O O O O Hf Sr O O O O O O O O O O W O O W W O O W O W Sr O O O W O O", "tags": "0100101101011100000011111000011001011101100101010000111000100011111111112112211222121222121121121111222111121211222221222121222221211211121121111111111111111111111111111111", "positions_angstrom": [[6.141, 8.973, 7.658], [10.28, 3.633, 12.084], [9.391, 1.949, 9.418], [10.166, 5.298, 6.612], [0.922, 7.833, 10.292], [6.963, 2.756, 8.771], [8.336, 3.186, 9.506], [0.267, 9.183, 14.362], [1.742, 6.793, 5.84], [4.439, 8.662, 10.778], [8.683, 5.002, 7.218], [8.88, 0.352, 11.471], [8.711, 3.494, 12.434], [2.91, 10.119, 12.817], [5.403, 3.307, 6.813], [3.148, 7.397, 8.017], [1.824, 9.548, 8.341], [3.17, 6.574, 6.612], [3.683, 3.306, 8.791], [4.172, 9.455, 9.408], [5.841, 9.118, 11.45], [8.426, 2.151, 13.323], [9.349, 6.697, 11.364], [3.689, 3.377, 10.429], [4.511, 7.088, 10.516], [0.199, 6.823, 6.363], [8.494, 9.266, 6.934], [4.538, 7.1, 5.884], [6.724, 8.22, 5.363], [4.384, 2.037, 11.042], [1.708, 4.017, 13.748], [7.877, 6.436, 6.997], [0.592, 8.653, 8.928], [2.218, 3.619, 11.087], [10.077, 9.801, 9.412], [9.038, 0.413, 9.88], [0.36, 7.218, 11.693], [6.475, 8.819, 12.906], [7.638, 0.006, 9.172], [7.947, 6.262, 12.017], [4.409, 0.244, 13.226], [3.407, 5.007, 6.864], [8.854, 4.558, 8.792], [1.237, 5.892, 12.011], [5.357, 8.448, 6.301], [8.154, 4.94, 12.988], [4.016, 9.436, 6.643], [4.305, 2.922, 13.536], [8.147, 7.855, 6.152], [7.968, 3.675, 6.533], [6.979, 1.038, 6.825], [7.304, 10.127, 7.646], [3.952, 1.694, 12.566], [5.381, 5.767, 10.263], [7.305, 10.11, 13.414], [4.506, 4.257, 7.78], [0.11, 7.644, 7.764], [5.345, 5.358, 8.693], [7.437, 7.511, 12.906], [3.329, 9.028, 8.092], [9.567, 7.525, 5.384], [6.842, 2.643, 7.161], [7.92, 3.352, 11.038], [9.876, 10.482, 13.887], [3.165, 8.949, 11.753], [8.615, 0.532, 13.052], [4.617, 4.572, 11.005], [2.034, 9.631, 14.073], [6.874, 5.982, 10.834], [1.251, 4.292, 12.209], [0.376, 8.224, 12.961], [2.394, 1.096, 12.342], [10.228, 3.707, 25.856], [5.205, 7.632, 21.955], [8.646, 6.456, 19.774], [10.226, 10.397, 24.331], [4.977, 9.279, 24.044], [3.477, 8.117, 15.926], [4.819, 4.174, 21.398], [4.976, 6.557, 23.844], [4.977, 4.027, 24.034], [6.725, 3.708, 25.854], [3.176, 5.176, 22.225], [8.476, 9.282, 24.038], [5.012, 0.953, 21.644], [6.726, 5.146, 24.324], [10.229, 6.513, 25.796], [10.224, 1.264, 25.808], [5.008, 6.285, 20.503], [1.476, 9.277, 24.039], [0.608, 8.139, 21.22], [8.539, 5.995, 16.956], [1.476, 7.805, 25.428], [3.146, 10.583, 22.246], [2.494, 10.399, 16.102], [8.478, 4.032, 24.042], [4.214, 0.895, 19.641], [10.23, 2.528, 22.086], [5.146, 9.359, 20.787], [3.241, 2.38, 18.545], [4.984, 1.306, 23.847], [8.477, 6.559, 23.842], [3.224, 8.953, 25.858], [6.542, 5.096, 22.264], [10.253, 5.514, 22.247], [8.61, 8.757, 17.686], [3.101, 3.552, 14.948], [1.477, 2.558, 25.433], [8.34, 5.891, 21.638], [4.976, 7.806, 25.431], [3.12, 7.804, 21.87], [1.269, 5.729, 19.811], [10.229, 5.144, 24.325], [3.227, 6.51, 25.8], [1.481, 6.554, 23.842], [10.225, 8.954, 25.855], [3.226, 10.391, 24.33], [8.472, 4.754, 18.738], [6.726, 6.514, 25.799], [6.727, 8.955, 25.857], [8.478, 1.312, 23.847], [2.122, 9.336, 20.946], [1.478, 4.025, 24.038], [7.107, 0.945, 15.994], [3.228, 3.704, 25.855], [3.228, 5.143, 24.325], [8.476, 7.809, 25.426], [4.978, 2.56, 25.429], [3.229, 1.262, 25.799], [8.266, 2.113, 21.682], [1.473, 1.305, 23.85], [0.977, 0.438, 20.728], [7.163, 7.644, 21.784], [6.727, 10.397, 24.332], [1.571, 2.033, 21.697], [6.166, 2.596, 21.274], [4.01, 5.684, 14.641], [8.477, 2.559, 25.433], [6.817, 0.27, 22.27], [8.419, 4.004, 20.635], [6.731, 1.265, 25.807], [1.788, 2.84, 19.8], [2.057, 0.974, 17.754], [1.517, 6.399, 21.706], [10.365, 1.564, 18.65], [5.408, 7.883, 18.583], [4.385, 10.166, 17.157], [2.971, 9.029, 19.122], [8.712, 0.951, 20.292], [7.951, 2.643, 18.015], [6.674, 7.844, 15.786], [3.636, 2.593, 21.821], [6.488, 10.56, 18.653], [5.213, 8.221, 13.817], [5.276, 6.082, 16.788], [4.953, 5.891, 18.63], [6.488, 4.904, 18.62], [4.282, 4.125, 19.423], [8.382, 7.665, 16.352], [4.683, 9.562, 18.823], [2.484, 3.877, 17.106], [0.695, 9.592, 15.954], [4.767, 7.152, 15.288], [3.202, 6.076, 18.268], [1.393, 5.158, 18.086], [8.122, 9.13, 20.152], [9.523, 8.064, 15.019], [5.07, 2.432, 17.312], [10.356, 4.093, 18.148], [6.621, 1.534, 17.513], [2.697, 1.673, 15.308], [0.839, 6.383, 17.05]]}, "run_times": ["melt and quench of 2 cells with the learned potential PET-MAD, 64 runs (172 atoms): 2,326 to 5,954 s each on 4 vCPUs (AMD EPYC, Intel Xeon).", "r²SCAN relaxation, 128 runs (172 atoms): 147 to 1,812 s each on 16 vCPUs (AMD EPYC, Intel Xeon).", "HSE06 single point, 4 runs (172 atoms): 486 to 867 s each on 16 vCPUs (AMD EPYC, Intel Xeon)."]}